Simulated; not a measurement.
{"material": "amorphous Ge₂₉Ga₁₄Se₄₀Te₁₇", "nominal_atomic_percent": {"Ga": 14.0, "Ge": 29.0, "Se": 40.0, "Te": 17.0}, "how_its_cells_were_made": "A learned potential (a NEP) cooled 6 melts of about 100 atoms (starting temperature 1200 K) at 0.7 K/ps, under 0.3 GPa, and another, PET-MAD, annealed them. VASP, in r²SCAN+rVV10 without spin, then relaxed each glass's atoms and volume at 0 K. The melts were cooled under a load, which was chosen to bring six trial glasses near their measured densities. So fast a quench leaves more disorder than a real glass has, and the composition may really crystallise or unmix.", "cell": "Number 2 of 6. One cell's values scatter about the glass's.", "atoms_in_the_cell": {"Ga": 14, "Ge": 29, "Se": 40, "Te": 17}, "structure": {"method": "A learned potential's quench, last relaxed in r²SCAN+rVV10 by our DFT code.", "cubic_cell_side_angstrom": 14.244, "positions_angstrom": {"Ga": [[9.04, 5.83, 8.35], [8.15, 0.25, 7.98], [3.4, 4.36, 9.05], [2.69, 7.57, 8.43], [9.39, 2.65, 11.11], [9.57, 12.7, 11.3], [10.2, 4.03, 13.57], [6.27, 10.49, 12.73], [9.06, 6.39, 11.94], [14.0, 12.05, 10.82], [0.56, 4.82, 6.5], [4.44, 9.97, 6.81], [12.32, 10.74, 13.48], [4.06, 2.69, 0.23]], "Ge": [[1.38, 9.25, 0.09], [2.42, 9.45, 10.01], [13.74, 1.45, 8.56], [13.75, 3.86, 3.16], [9.57, 9.78, 12.55], [6.7, 7.25, 5.86], [5.16, 7.94, 0.93], [8.94, 10.48, 5.36], [4.85, 14.16, 1.84], [5.67, 1.29, 5.02], [8.23, 2.81, 1.31], [12.17, 4.76, 9.04], [11.26, 12.7, 7.67], [4.64, 11.95, 0.74], [3.04, 9.7, 12.43], [1.23, 4.92, 10.13], [12.7, 6.44, 14.06], [12.26, 14.08, 4.35], [0.66, 11.56, 5.04], [4.97, 0.19, 8.64], [2.0, 5.51, 13.8], [11.16, 6.76, 4.98], [12.46, 10.69, 3.06], [1.96, 1.73, 7.97], [11.29, 3.69, 3.1], [6.96, 12.03, 5.58], [2.97, 1.29, 3.31], [5.49, 4.92, 2.99], [1.67, 12.08, 8.03]], "Se": [[1.37, 13.57, 9.99], [13.81, 12.66, 2.84], [3.9, 11.14, 8.94], [8.28, 7.35, 9.99], [12.97, 3.38, 7.06], [6.45, 1.89, 7.43], [14.2, 12.09, 13.19], [3.6, 4.21, 12.7], [6.5, 8.94, 7.48], [13.39, 13.13, 6.6], [13.59, 9.51, 4.73], [11.7, 13.1, 10.09], [4.88, 11.28, 4.84], [6.97, 12.4, 7.92], [10.23, 0.43, 6.9], [5.1, 8.33, 12.53], [6.84, 10.99, 0.73], [4.24, 11.92, 12.54], [9.91, 3.54, 8.93], [0.09, 10.01, 9.62], [8.01, 10.7, 10.92], [12.18, 9.31, 1.17], [10.08, 11.96, 13.61], [2.56, 8.65, 6.28], [10.98, 6.98, 7.43], [6.24, 5.62, 0.87], [0.44, 6.49, 8.33], [4.62, 6.33, 9.06], [10.34, 4.46, 5.09], [0.29, 5.79, 4.3], [7.99, 4.22, 12.41], [7.36, 5.2, 6.78], [3.52, 2.1, 9.86], [11.67, 9.32, 11.61], [3.45, 3.67, 2.4], [10.86, 1.88, 12.86], [11.4, 5.61, 12.05], [2.73, 3.73, 6.71], [7.45, 13.95, 4.3], [2.65, 7.16, 1.13]], "Te": [[7.29, 3.24, 3.81], [0.33, 1.71, 4.33], [10.21, 11.9, 3.54], [10.5, 5.56, 1.45], [4.47, 6.73, 4.57], [3.14, 14.06, 6.58], [8.53, 7.96, 14.0], [13.8, 3.05, 10.8], [8.56, 8.16, 4.18], [2.74, 10.61, 1.94], [10.43, 10.24, 7.51], [14.17, 4.02, 0.46], [0.82, 6.85, 11.91], [6.32, 1.27, 0.01], [10.38, 1.38, 2.4], [2.44, 0.64, 0.64], [7.95, 0.45, 10.66]]}}, "density": {"method": "The volume that VASP's r²SCAN+rVV10 gave after the learned potential's quench.", "known_error": "It was about 4% under the measured density in 32 chalcogenide glasses and films.", "g_per_cm3": 4.83}, "thermal_conductivity": {"method": "Calculated by the harmonic theory of Allen and Feldman, in r²SCAN+rVV10 without spin, by our plane-wave PAW DFT code. That relaxed the cell's atoms again at its volume, to 0.003 eV/Å, and found its force constants by perturbation theory, at 420 eV and Γ. They were interpolated to 4×4×4 wavevectors, with the long-ranged forces of the Born charges. A mode's diffusivity sums its couplings to the others by the heat flux, and we gave that sum's delta function a Gaussian's standard deviation of 0.4 meV, which is four spacings of the lower half of the modes. The modes have Bose–Einstein statistics, and the structure is frozen at every temperature. Anharmonicity, the long free paths of sound waves, any electrons' heat and a film's interfaces are left out.", "known_error": "It usually reads low, and it failed its check on changes. For about 35 chalcogenide glasses and films at room temperature, it gave a median of about 0.75 of the measured value, and 0.6 to 1.15 for eight in ten. Most bulk selenides read about 0.7, as did Ge₂Sb₂Te₅, the best-measured film, while one laboratory's films and two Te-rich glasses mostly read high. It followed the changes among bulk Ge–Ga–Se glasses, but among like tellurides it did worse than assuming none. Other temperatures are unchecked, and many such glasses soften or crystallise below 600 K.", "at_300_k_w_per_m_k": 0.176, "along_x_y_and_z_at_300_k_w_per_m_k": [0.175, 0.188, 0.165], "by_temperature_w_per_m_k": {"100 K": 0.156, "150 K": 0.167, "200 K": 0.172, "250 K": 0.174, "300 K": 0.176, "400 K": 0.177, "500 K": 0.178, "600 K": 0.178}}, "dielectric_response": {"method": "Perturbation theory in r²SCAN+rVV10 by our DFT code, on one shifted k-point, with the ions' part from the harmonic modes at Γ. One soft mode can dominate that part in a cell.", "known_error": "These weren't checked against measurements, and defect levels in a quenched cell's gap can inflate them. In 99 chalcogenide cells the electronic constant was a median 6% above that of a method in VASP, and the static one 9%.", "electronic_dielectric_constant": 9.29, "static_dielectric_constant": 16.7, "mean_born_charges_e": {"Ga": 2.45, "Ge": 2.16, "Se": -1.84, "Te": -1.37}}, "run_times": ["r²SCAN+rVV10 relaxation, perturbation theory with a field and Allen–Feldman sums in our DFT code (100 atoms): 3,406 s on 16 vCPUs (AMD EPYC)."]}